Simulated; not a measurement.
{"formula": "BaSrCdBiAs", "space_group": "Cmc2_1", "property": "effective masses", "method": {"name": "r²SCAN+rVV10 without spin–orbit coupling or phonons, as the bare bands' conductivity masses, averaged over each edge's carriers at 300 K", "program": "The DFT code and BoltzTraP2 26.3.1"}, "notes": ["A carrier's mass is the harmonic mean over directions.", "The distance to the next band is the least at one k-point, among the states within 0.1 eV of the edge.", "Spin–orbit coupling on its heavy atoms can change the masses markedly.", "The remaining notes are on the crystal's structure and ground state.", "The ground state's two gaps alone don't show whether spin–orbit coupling has inverted the bands.", "Without spin–orbit coupling, the gap in r²SCAN+rVV10 of a compound of Pb, Bi or Po can be far wider than the real one, as it is in PbTe and Bi₂Te₃.", "With spin–orbit coupling a gap in r²SCAN+rVV10 is usually too narrow, unless the bands are inverted, so it needn't be nearer the real one than the gap without."], "caution": "Some of these results are doubtful; see the notes after them.", "values": {"electron_mass_mₑ": 0.13, "electron_masses_by_direction_mₑ": {"along b": 0.11, "along c": 0.12, "along a": 0.16}, "electron_density_of_states_mass_mₑ": 0.12, "effective_density_of_conduction_states_at_300_K_per_cm3": 1e+18, "conduction_bottom_at": "Γ", "distance_to_the_next_conduction_band_eV": 0.79, "hole_mass_mₑ": 0.36, "hole_masses_by_direction_mₑ": {"along a": 0.15, "along b": 1.0, "along c": 1.4}, "hole_density_of_states_mass_mₑ": 0.54, "effective_density_of_valence_states_at_300_K_per_cm3": 9.9e+18, "valence_top_at": "Γ", "distance_to_the_next_valence_band_eV": 0.15}, "structure": {"cell": {"a": 4.712, "b": 17.538, "c": 8.096}, "sites": [["Ba", "4a", 0, 0.2209, 0], ["Sr", "4a", 0, 0.0305, 0.3766], ["Cd", "4a", 0, 0.4083, 0.2113], ["Bi", "4a", 0, 0.4265, 0.5892], ["As", "4a", 0, 0.1625, 0.6211]], "relaxed_in": "r²SCAN+rVV10", "starting_structure": "a calculated one from the Open Quantum Materials Database"}, "ground_state": {"method": "r²SCAN+rVV10", "program": "dft", "energy_above_hull_meV_per_atom": 8, "magnetic_order": "none"}, "notes_on_the_results": {"notes": ["Spin–orbit coupling may invert these bands, which would make these masses false."], "on_the_method": {"known_error": "Spin–orbit coupling takes much of this crystal's gap, so these masses can be far off, which our tests don't cover."}}, "run_times": {"this_property": ["r²SCAN+rVV10 single point with band energies, 6 runs (10 atoms, 80 k-points): from 9 s (bands at 37 k-points) to 64 s (bands at 320 k-points) on 16 vCPUs, summing to 2.8 min.", "BoltzTraP2, band interpolation and Boltzmann transport (10 atoms, 6 bands, 434 irreducible k-points): 6 s on 4 vCPUs (AMD EPYC).", "Together these used 46 vCPU-minutes."]}}